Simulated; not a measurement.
{"material": "amorphous AlLaO₃ on Si", "family": "amorphous insulators on silicon, germanium and other cubic channels", "design": {"channel": "Si", "host": "Al", "guest": "La", "share": 0.5, "nitrogen": 0}, "what": "one periodic stack of amorphous AlLaO₃ and Si(001), with two interfaces", "formula": "Al23La23O85Si88", "method": "A stack is periodic, with two abrupt interfaces on Si(001), and has no native oxide, interlayer, hydrogen or fixed charge. The insulator has just enough extra anions to take the electrons of the faces' cut bonds. The insulator was melted and quenched between the faces by the learned potential PET-MAD, with every mass set to 25 u, under restraints that keep the channel whole, its back bonds free of anions, the anions apart and the film unpolarised. Then r²SCAN relaxed it for up to about eight steps at one k-point, with the channel's inner planes held, and lined up the two sides by the potentials at their atoms. The insulator's edges are medians over 6 cells of the glass alone, which PET-MAD quenched and r²SCAN relaxed. They are from PBE0 with 1/ε∞ of exact exchange, in one snapshot of PET-MAD's zero-point and 300 K vibrations. The channel's edges are HSE06's at r²SCAN's lattice, with the valence edge raised as spin–orbit coupling raises r²SCAN's. The code is our DFT code, but for the channel's lattice and spin–orbit shift and the glass's ε∞, which are VASP's.", "check_against_measurements": {"summary": "This method failed its check, against internal photoemission from one group on 12 channels and photoemission from seven groups on silicon. Between channels, a change in the insulator's conduction edge over the channel's valence edge was 0.68 eV off (root mean square), where 0.5 was allowed and predicting no change gives 0.70. A change of insulator was 0.69 eV off for electrons, against 0.64, and 0.87 for holes, against 0.92. Without silica, both were about twice as far off as predicting no change. Against internal photoemission, the conduction edges of insulators other than silica lay 0.5 eV too low on silicon, on average, and 0.5 eV too high on germanium. Barriers for holes were 0.7 eV too high on average, and Al₂O₃'s and HfO₂'s on silicon 0.9 to 2.3 eV too high. Nine of the alloy channels weren't compared, SiGe among them. The channel's gap, which the barrier for electrons subtracts, is unchecked, as are the density, the permittivity and the bonds.", "properties": {}}, "caveats": ["The potential feels no long-range field, and it sets where the ions near the interface end up, and so the interface's dipole. Melting eight pairs again in r²SCAN moved their mean barriers by up to 0.7 eV, and the standard errors leave that out.", "A stack has a gap if r²SCAN gives it over 0.3 eV at its one k-point. The others are averaged in, and the mean is unsound if they are the majority.", "By our own rule, a cell is partly crystallised if its cations' strongest Bragg peak is over half a perfect crystal's. Glassy ones have 0.15 to 0.4 of it, and some lie between.", "The hybrid's gaps of these glasses can miss those of real films by about 2 eV either way. Silica's is 9.9 eV against a measured 8.9 (Afanas'ev and Stesmans, 2000)."], "against_photoemission": "In this design's mean, the insulator's conduction edge over the channel's valence edge is 0.14 eV above one group's measured value, and the barrier for holes is 0.30 eV above what follows from that group's gap of the insulator.", "this_stack": {"electron_barrier_ev": 2.224, "hole_barrier_ev": 2.8, "r2scan_gap_at_one_k_point_ev": 1.22}, "mean_of_all_stacks": {"electron_barrier_ev": 2.124, "hole_barrier_ev": 2.901, "percent_with_a_gap": 100.0}, "partly_crystallised": false, "strongest_bragg_peak_of_the_cations": 0.217, "mean_atom_of_the_channel_faces": {"bonds_to_insulator_anions": 2.0, "bonds_to_insulator_cations": 0.0, "bonds_along_the_face": 0.0, "share_with_under_four_bonds": 0.0}, "largest_force_left_ev_angstrom": 0.071, "quench_ps": 13.8, "structure_from_learned_potential": {"lattice_angstrom": [[10.88, 0.0, 0.0], [0.0, 10.88, 0.0], [0.0, 0.0, 31.359]], "sites_fractional": [["Si", 0.0259, 0.0337, 0.4353], ["Si", 0.2401, 0.2365, 0.4322], ["Si", 0.9858, 0.4868, 0.436], ["Si", 0.2716, 0.7656, 0.4306], ["Si", 0.4814, 0.9743, 0.4343], ["Si", 0.7775, 0.2789, 0.4371], ["Si", 0.5305, 0.5372, 0.4289], ["Si", 0.7515, 0.731, 0.4339], ["Si", 0.1289, 0.3801, 0.3915], ["Si", 0.3816, 0.1241, 0.3914], ["Si", 0.1236, 0.8792, 0.393], ["Si", 0.3801, 0.6302, 0.3865], ["Si", 0.6305, 0.3774, 0.3926], ["Si", 0.876, 0.1305, 0.3925], ["Si", 0.6344, 0.8758, 0.3923], ["Si", 0.8834, 0.6232, 0.3896], ["Si", 0.0022, 0.2535, 0.3477], ["Si", 0.2514, 0.0014, 0.3478], ["Si", 0.0037, 0.7535, 0.3477], ["Si", 0.2516, 0.5014, 0.3466], ["Si", 0.5043, 0.2522, 0.3486], ["Si", 0.7528, 0.0038, 0.3483], ["Si", 0.5071, 0.7567, 0.3459], ["Si", 0.7526, 0.5009, 0.347], ["Si", 0.125, 0.125, 0.3036], ["Si", 0.375, 0.375, 0.3036], ["Si", 0.125, 0.625, 0.3036], ["Si", 0.375, 0.875, 0.3036], ["Si", 0.625, 0.125, 0.3036], ["Si", 0.875, 0.375, 0.3036], ["Si", 0.625, 0.625, 0.3036], ["Si", 0.875, 0.875, 0.3036], ["Si", 0.0, 0.0, 0.2602], ["Si", 0.25, 0.25, 0.2602], ["Si", 0.0, 0.5, 0.2602], ["Si", 0.25, 0.75, 0.2602], ["Si", 0.5, 0.0, 0.2602], ["Si", 0.75, 0.25, 0.2602], ["Si", 0.5, 0.5, 0.2602], ["Si", 0.75, 0.75, 0.2602], ["Si", 0.125, 0.375, 0.2168], ["Si", 0.375, 0.125, 0.2168], ["Si", 0.125, 0.875, 0.2168], ["Si", 0.375, 0.625, 0.2168], ["Si", 0.625, 0.375, 0.2168], ["Si", 0.875, 0.125, 0.2168], ["Si", 0.625, 0.875, 0.2168], ["Si", 0.875, 0.625, 0.2168], ["Si", 0.0, 0.25, 0.1735], ["Si", 0.25, 0.0, 0.1735], ["Si", 0.0, 0.75, 0.1735], ["Si", 0.25, 0.5, 0.1735], ["Si", 0.5, 0.25, 0.1735], ["Si", 0.75, 0.0, 0.1735], ["Si", 0.5, 0.75, 0.1735], ["Si", 0.75, 0.5, 0.1735], ["Si", 0.125, 0.125, 0.1301], ["Si", 0.375, 0.375, 0.1301], ["Si", 0.125, 0.625, 0.1301], ["Si", 0.375, 0.875, 0.1301], ["Si", 0.625, 0.125, 0.1301], ["Si", 0.875, 0.375, 0.1301], ["Si", 0.625, 0.625, 0.1301], ["Si", 0.875, 0.875, 0.1301], ["Si", 0.0002, 0.9965, 0.0888], ["Si", 0.2568, 0.2461, 0.0864], ["Si", 0.0028, 0.4974, 0.0859], ["Si", 0.2521, 0.7461, 0.0849], ["Si", 0.503, 0.999, 0.0845], ["Si", 0.7506, 0.249, 0.0864], ["Si", 0.4911, 0.5072, 0.0877], ["Si", 0.7486, 0.7523, 0.0863], ["Si", 0.1338, 0.3717, 0.0432], ["Si", 0.3794, 0.1223, 0.0399], ["Si", 0.1205, 0.8706, 0.045], ["Si", 0.374, 0.6253, 0.0373], ["Si", 0.616, 0.3791, 0.0484], ["Si", 0.8749, 0.1146, 0.0449], ["Si", 0.6296, 0.8776, 0.0395], ["Si", 0.876, 0.6256, 0.0441], ["Si", 0.029, 0.213, 0.0073], ["Si", 0.2293, 0.007, 0.0022], ["Si", 0.9818, 0.7656, 0.9994], ["Si", 0.2722, 0.471, 0.9943], ["Si", 0.4895, 0.2739, 0.0], ["Si", 0.779, 0.9786, 0.9951], ["Si", 0.525, 0.7349, 0.9959], ["Si", 0.72, 0.5222, 0.0073], ["O", 0.041, 0.5457, 0.4792], ["O", 0.7408, 0.2929, 0.8941], ["La", 0.3581, 0.8326, 0.5298], ["Al", 0.2308, 0.6633, 0.6217], ["O", 0.2367, 0.9158, 0.7336], ["O", 0.6799, 0.4573, 0.5304], ["O", 0.4082, 0.985, 0.5831], ["O", 0.804, 0.7777, 0.5935], ["La", 0.6826, 0.6765, 0.8799], ["O", 0.8712, 0.9121, 0.7906], ["O", 0.0709, 0.2435, 0.7763], ["O", 0.7179, 0.0059, 0.5636], ["Al", 0.3575, 0.8451, 0.8393], ["O", 0.5606, 0.4858, 0.9076], ["La", 0.8646, 0.6401, 0.6666], ["O", 0.9733, 0.0132, 0.4837], ["O", 0.4714, 0.0222, 0.7505], ["O", 0.6501, 0.8982, 0.845], ["La", 0.5788, 0.1376, 0.6078], ["O", 0.4686, 0.7629, 0.7158], ["O", 0.4659, 0.2255, 0.8683], ["O", 0.9144, 0.8319, 0.6973], ["O", 0.3769, 0.8678, 0.4455], ["O", 0.9525, 0.0905, 0.719], ["O", 0.0984, 0.5998, 0.6467], ["La", 0.6179, 0.8144, 0.7694], ["O", 0.4334, 0.7489, 0.806], ["Al", 0.8544, 0.9784, 0.6949], ["O", 0.3799, 0.3683, 0.9827], ["O", 0.9943, 0.5936, 0.7267], ["O", 0.4708, 0.4681, 0.726], ["Al", 0.2422, 0.036, 0.8638], ["O", 0.2137, 0.9808, 0.5222], ["O", 0.7422, 0.0384, 0.9503], ["O", 0.2394, 0.709, 0.4772], ["O", 0.2949, 0.7569, 0.8833], ["O", 0.8545, 0.544, 0.8901], ["O", 0.2368, 0.1468, 0.7189], ["La", 0.3634, 0.3053, 0.6948], ["Al", 0.3127, 0.0452, 0.7591], ["O", 0.3321, 0.5372, 0.6356], ["Al", 0.0821, 0.1938, 0.7193], ["O", 0.6411, 0.6314, 0.4434], ["O", 0.8284, 0.0255, 0.6414], ["Al", 0.2003, 0.2621, 0.8116], ["O", 0.2159, 0.4944, 0.947], ["La", 0.8263, 0.1612, 0.7832], ["O", 0.8637, 0.8077, 0.8779], ["La", 0.9779, 0.6981, 0.5367], ["O", 0.6805, 0.6415, 0.8102], ["Al", 0.7735, 0.4597, 0.5851], ["La", 0.6203, 0.0911, 0.8908], ["O", 0.6335, 0.6317, 0.9864], ["La", 0.9856, 0.1369, 0.904], ["O", 0.2249, 0.3875, 0.5654], ["Al", 0.6541, 0.3741, 0.9312], ["O", 0.6736, 0.5732, 0.6084], ["O", 0.2709, 0.966, 0.813], ["La", 0.0464, 0.815, 0.7573], ["Al", 0.554, 0.5542, 0.5236], ["O", 0.1347, 0.1338, 0.4427], ["O", 0.8237, 0.3346, 0.7355], ["La", 0.3112, 0.1713, 0.5443], ["O", 0.0498, 0.274, 0.6705], ["Al", 0.5666, 0.0651, 0.7086], ["La", 0.0628, 0.7518, 0.8824], ["La", 0.9887, 0.4738, 0.9459], ["O", 0.528, 0.0043, 0.482], ["Al", 0.36, 0.8518, 0.9239], ["O", 0.9166, 0.5222, 0.5643], ["O", 0.8831, 0.8718, 0.9845], ["La", 0.6661, 0.4574, 0.77], ["Al", 0.8372, 0.9386, 0.5943], ["O", 0.7147, 0.0102, 0.7226], ["Al", 0.6532, 0.7207, 0.5848], ["O", 0.4708, 0.5125, 0.4758], ["O", 0.8835, 0.3807, 0.4479], ["O", 0.8154, 0.7822, 0.4774], ["O", 0.9658, 0.2676, 0.9648], ["O", 0.2869, 0.29, 0.4777], ["Al", 0.8457, 0.3928, 0.8691], ["O", 0.5863, 0.2141, 0.685], ["O", 0.6246, 0.2256, 0.7924], ["La", 0.039, 0.3477, 0.6004], ["O", 0.3403, 0.203, 0.7891], ["O", 0.4889, 0.7843, 0.9479], ["Al", 0.0614, 0.0274, 0.5335], ["O", 0.4276, 0.5137, 0.5546], ["O", 0.8303, 0.0754, 0.8568], ["O", 0.1905, 0.186, 0.8616], ["O", 0.7642, 0.4423, 0.9661], ["O", 0.8356, 0.3885, 0.8148], ["O", 0.2023, 0.436, 0.7268], ["La", 0.2554, 0.4988, 0.5015], ["Al", 0.3584, 0.4297, 0.5949], ["La", 0.3391, 0.5589, 0.7788], ["O", 0.228, 0.6776, 0.7212], ["O", 0.0338, 0.6952, 0.9577], ["O", 0.4966, 0.0001, 0.663], ["O", 0.4, 0.2881, 0.6178], ["Al", 0.6676, 0.2955, 0.5304], ["O", 0.3898, 0.9655, 0.8826], ["Al", 0.8128, 0.9178, 0.8422], ["O", 0.584, 0.7104, 0.534], ["La", 0.5285, 0.6083, 0.6706], ["O", 0.9701, 0.9238, 0.5623], ["O", 0.7322, 0.2235, 0.4835], ["La", 0.7397, 0.9881, 0.4948], ["La", 0.3744, 0.4074, 0.8889], ["O", 0.2031, 0.6942, 0.5672], ["O", 0.0854, 0.1701, 0.5579], ["O", 0.5406, 0.7811, 0.6176], ["O", 0.7003, 0.6207, 0.7133], ["Al", 0.4805, 0.2588, 0.8132], ["O", 0.2153, 0.4201, 0.8232], ["O", 0.4711, 0.4234, 0.8165], ["La", 0.8153, 0.2571, 0.6727], ["O", 0.993, 0.3439, 0.8844], ["O", 0.1268, 0.1109, 0.9852], ["Al", 0.3159, 0.8043, 0.7063], ["O", 0.5283, 0.2237, 0.5412], ["La", 0.0183, 0.4709, 0.7877], ["Al", 0.135, 0.5607, 0.7003], ["O", 0.8549, 0.4334, 0.6372], ["O", 0.7481, 0.2908, 0.5809], ["O", 0.5669, 0.2528, 0.9559], ["O", 0.2793, 0.9289, 0.9625], ["O", 0.3055, 0.7988, 0.6473], ["O", 0.0874, 0.672, 0.8121], ["Al", 0.433, 0.8936, 0.6292], ["O", 0.1134, 0.9618, 0.8856]]}, "structure_after_r2scan": {"lattice_angstrom": [[10.88, 0.0, 0.0], [0.0, 10.88, 0.0], [0.0, 0.0, 31.359]], "sites_fractional": [["Si", 0.0221, 0.0335, 0.4343], ["Si", 0.2362, 0.2341, 0.4315], ["Si", 0.9812, 0.4843, 0.4352], ["Si", 0.2694, 0.7651, 0.4303], ["Si", 0.4782, 0.9734, 0.4338], ["Si", 0.7741, 0.2776, 0.437], ["Si", 0.527, 0.5357, 0.4282], ["Si", 0.7471, 0.729, 0.4332], ["Si", 0.1268, 0.3796, 0.3914], ["Si", 0.3786, 0.1227, 0.3912], ["Si", 0.1205, 0.8776, 0.3931], ["Si", 0.3778, 0.6302, 0.386], ["Si", 0.6274, 0.3757, 0.3926], ["Si", 0.8737, 0.1314, 0.3918], ["Si", 0.6318, 0.8757, 0.392], ["Si", 0.8801, 0.6218, 0.3892], ["Si", 0.0013, 0.2533, 0.3472], ["Si", 0.2493, 0.9994, 0.3476], ["Si", 0.0019, 0.7517, 0.3474], ["Si", 0.2503, 0.5004, 0.3463], ["Si", 0.5023, 0.2504, 0.3482], ["Si", 0.7518, 0.003, 0.3478], ["Si", 0.5061, 0.7559, 0.3456], ["Si", 0.7504, 0.4989, 0.3468], ["Si", 0.125, 0.125, 0.3036], ["Si", 0.375, 0.375, 0.3036], ["Si", 0.125, 0.625, 0.3036], ["Si", 0.375, 0.875, 0.3036], ["Si", 0.625, 0.125, 0.3036], ["Si", 0.875, 0.375, 0.3036], ["Si", 0.625, 0.625, 0.3036], ["Si", 0.875, 0.875, 0.3036], ["Si", 0.0, 0.0, 0.2602], ["Si", 0.25, 0.25, 0.2602], ["Si", 0.0, 0.5, 0.2602], ["Si", 0.25, 0.75, 0.2602], ["Si", 0.5, 0.0, 0.2602], ["Si", 0.75, 0.25, 0.2602], ["Si", 0.5, 0.5, 0.2602], ["Si", 0.75, 0.75, 0.2602], ["Si", 0.125, 0.375, 0.2168], ["Si", 0.375, 0.125, 0.2168], ["Si", 0.125, 0.875, 0.2168], ["Si", 0.375, 0.625, 0.2168], ["Si", 0.625, 0.375, 0.2168], ["Si", 0.875, 0.125, 0.2168], ["Si", 0.625, 0.875, 0.2168], ["Si", 0.875, 0.625, 0.2168], ["Si", 0.0, 0.25, 0.1735], ["Si", 0.25, 0.0, 0.1735], ["Si", 0.0, 0.75, 0.1735], ["Si", 0.25, 0.5, 0.1735], ["Si", 0.5, 0.25, 0.1735], ["Si", 0.75, 0.0, 0.1735], ["Si", 0.5, 0.75, 0.1735], ["Si", 0.75, 0.5, 0.1735], ["Si", 0.125, 0.125, 0.1301], ["Si", 0.375, 0.375, 0.1301], ["Si", 0.125, 0.625, 0.1301], ["Si", 0.375, 0.875, 0.1301], ["Si", 0.625, 0.125, 0.1301], ["Si", 0.875, 0.375, 0.1301], ["Si", 0.625, 0.625, 0.1301], ["Si", 0.875, 0.875, 0.1301], ["Si", 0.9975, 0.9984, 0.0882], ["Si", 0.256, 0.2469, 0.0865], ["Si", 0.0018, 0.498, 0.0862], ["Si", 0.2503, 0.7474, 0.0851], ["Si", 0.5017, 0.9997, 0.085], ["Si", 0.7501, 0.2492, 0.0865], ["Si", 0.4902, 0.5072, 0.0875], ["Si", 0.7479, 0.752, 0.0867], ["Si", 0.1298, 0.3712, 0.0436], ["Si", 0.3779, 0.1224, 0.0401], ["Si", 0.1176, 0.8706, 0.0449], ["Si", 0.3702, 0.625, 0.0374], ["Si", 0.6147, 0.3775, 0.0485], ["Si", 0.8708, 0.1163, 0.0437], ["Si", 0.6266, 0.8765, 0.0406], ["Si", 0.8747, 0.6251, 0.0443], ["Si", 0.0262, 0.2144, 0.0064], ["Si", 0.2267, 0.0075, 0.0027], ["Si", 0.9769, 0.7672, 0.9995], ["Si", 0.2665, 0.4707, 0.9951], ["Si", 0.4856, 0.2758, 0.0001], ["Si", 0.7716, 0.9776, 0.9955], ["Si", 0.523, 0.7332, 0.997], ["Si", 0.7183, 0.5212, 0.0078], ["O", 0.0359, 0.5446, 0.4785], ["O", 0.7339, 0.2929, 0.8937], ["La", 0.3482, 0.8279, 0.531], ["Al", 0.2176, 0.6615, 0.6217], ["O", 0.2267, 0.9117, 0.7356], ["O", 0.6691, 0.4535, 0.5296], ["O", 0.392, 0.9852, 0.583], ["O", 0.7876, 0.7755, 0.5965], ["La", 0.6781, 0.6762, 0.877], ["O", 0.8649, 0.9116, 0.7894], ["O", 0.0655, 0.2424, 0.7751], ["O", 0.7006, 0.9985, 0.5642], ["Al", 0.3638, 0.8454, 0.8403], ["O", 0.5546, 0.4869, 0.9073], ["La", 0.8551, 0.6363, 0.6652], ["O", 0.9656, 0.0111, 0.4821], ["O", 0.4649, 0.0165, 0.7483], ["O", 0.6477, 0.8984, 0.8437], ["La", 0.5648, 0.1348, 0.6065], ["O", 0.4518, 0.7518, 0.7175], ["O", 0.4527, 0.2244, 0.868], ["O", 0.9068, 0.8284, 0.6959], ["O", 0.3737, 0.8674, 0.4453], ["O", 0.9447, 0.0894, 0.7174], ["O", 0.0868, 0.5962, 0.6471], ["La", 0.6153, 0.8112, 0.7672], ["O", 0.4369, 0.7427, 0.8083], ["Al", 0.8481, 0.9752, 0.6938], ["O", 0.3747, 0.3687, 0.9837], ["O", 0.9818, 0.5856, 0.7273], ["O", 0.4659, 0.4626, 0.7242], ["Al", 0.2509, 0.0412, 0.8636], ["O", 0.2009, 0.9757, 0.5222], ["O", 0.7243, 0.0318, 0.9511], ["O", 0.2373, 0.706, 0.4765], ["O", 0.2969, 0.759, 0.8841], ["O", 0.8434, 0.5394, 0.8886], ["O", 0.2287, 0.1414, 0.7179], ["La", 0.3533, 0.3009, 0.6939], ["Al", 0.308, 0.0418, 0.7586], ["O", 0.3206, 0.5364, 0.6346], ["Al", 0.0749, 0.1919, 0.718], ["O", 0.6371, 0.6296, 0.4433], ["O", 0.8198, 0.0242, 0.6408], ["Al", 0.1971, 0.2627, 0.8093], ["O", 0.2095, 0.4941, 0.9477], ["La", 0.8192, 0.1578, 0.7821], ["O", 0.8629, 0.807, 0.8767], ["La", 0.9683, 0.6938, 0.5352], ["O", 0.6839, 0.6401, 0.8076], ["Al", 0.7608, 0.4562, 0.5839], ["La", 0.6184, 0.0939, 0.8886], ["O", 0.6314, 0.6308, 0.9878], ["La", 0.9916, 0.1401, 0.9015], ["O", 0.2131, 0.3863, 0.5645], ["Al", 0.6495, 0.3764, 0.9309], ["O", 0.6603, 0.5696, 0.6073], ["O", 0.2803, 0.9675, 0.8138], ["La", 0.0351, 0.8095, 0.7564], ["Al", 0.5442, 0.5512, 0.5227], ["O", 0.1311, 0.1324, 0.4435], ["O", 0.8033, 0.3254, 0.7335], ["La", 0.2973, 0.1675, 0.5438], ["O", 0.0438, 0.2735, 0.6694], ["Al", 0.5599, 0.0587, 0.7066], ["La", 0.0652, 0.7602, 0.8824], ["La", 0.9819, 0.4761, 0.9434], ["O", 0.526, 0.0042, 0.4812], ["Al", 0.3607, 0.8536, 0.9248], ["O", 0.9031, 0.5208, 0.5634], ["O", 0.879, 0.8741, 0.9848], ["La", 0.6614, 0.4561, 0.7677], ["Al", 0.8224, 0.9349, 0.5944], ["O", 0.7074, 0.004, 0.7211], ["Al", 0.6389, 0.718, 0.584], ["O", 0.4644, 0.5092, 0.4745], ["O", 0.8803, 0.3784, 0.4488], ["O", 0.811, 0.7778, 0.4771], ["O", 0.9674, 0.2698, 0.9632], ["O", 0.2824, 0.2876, 0.4771], ["Al", 0.8379, 0.389, 0.8673], ["O", 0.5769, 0.207, 0.6829], ["O", 0.6193, 0.2119, 0.7964], ["La", 0.0273, 0.3433, 0.5989], ["O", 0.3366, 0.2035, 0.7866], ["O", 0.4867, 0.7829, 0.9494], ["Al", 0.0488, 0.0229, 0.5327], ["O", 0.4161, 0.5121, 0.5534], ["O", 0.8317, 0.0738, 0.8568], ["O", 0.189, 0.188, 0.8596], ["O", 0.7609, 0.4422, 0.9661], ["O", 0.8296, 0.3835, 0.813], ["O", 0.1963, 0.4333, 0.7264], ["La", 0.2488, 0.4949, 0.5001], ["Al", 0.3463, 0.4288, 0.5939], ["La", 0.3382, 0.559, 0.7764], ["O", 0.2116, 0.6753, 0.7216], ["O", 0.0271, 0.6975, 0.9573], ["O", 0.492, 0.99, 0.6615], ["O", 0.3874, 0.2877, 0.6171], ["Al", 0.6549, 0.2919, 0.5293], ["O", 0.3951, 0.9665, 0.884], ["Al", 0.8102, 0.9172, 0.8414], ["O", 0.5754, 0.7071, 0.5325], ["La", 0.5163, 0.6059, 0.6695], ["O", 0.9503, 0.9211, 0.5598], ["O", 0.725, 0.2218, 0.4829], ["La", 0.7348, 0.9835, 0.4956], ["La", 0.3685, 0.4097, 0.8877], ["O", 0.1909, 0.6935, 0.5673], ["O", 0.0716, 0.1656, 0.5573], ["O", 0.5158, 0.7733, 0.6137], ["O", 0.6885, 0.6244, 0.7118], ["Al", 0.4748, 0.2565, 0.8129], ["O", 0.2138, 0.4205, 0.8219], ["O", 0.4704, 0.4211, 0.8149], ["La", 0.8062, 0.2505, 0.6704], ["O", 0.9887, 0.3459, 0.8813], ["O", 0.125, 0.1116, 0.9855], ["Al", 0.3019, 0.8004, 0.7068], ["O", 0.5147, 0.2224, 0.5402], ["La", 0.0136, 0.4731, 0.79], ["Al", 0.1228, 0.5552, 0.7006], ["O", 0.8423, 0.4294, 0.6357], ["O", 0.7361, 0.2868, 0.5797], ["O", 0.5613, 0.256, 0.9555], ["O", 0.279, 0.9313, 0.963], ["O", 0.2899, 0.7979, 0.6482], ["O", 0.0788, 0.6735, 0.8136], ["Al", 0.417, 0.8908, 0.6283], ["O", 0.1209, 0.9677, 0.8859]]}, "definitions": "The barrier for holes is the channel's valence edge less the insulator's, and that for electrons is the insulator's conduction edge less the channel's. By our own rule, the glass's valence edge passes over one filled level for every 20 anions, which in oxides usually puts it 0.2 to 0.7 eV under the highest, and with nitrogen can put it further. Its conduction edge passes over up to as many empty levels that are spread over fewer than ten atoms.", "run_times": ["r²SCAN and HSE06 on the channel's crystal in our DFT code (8 atoms): 26 s on 16 vCPUs (Intel Xeon).", "melt, quench and vibrations of the glass with PET-MAD, 6 runs (105 atoms): 854 to 948 s each on 4 vCPUs (Intel Xeon).", "r²SCAN relaxation of the glass in our DFT code, 6 runs (105 atoms): 147 to 746 s each on 16 vCPUs (AMD EPYC, Intel Xeon).", "levels of the glass in our DFT code, once with HSE06 and twice with dielectric-dependent PBE0, 6 runs (105 atoms): 318 to 396 s each on 16 vCPUs (AMD EPYC, Intel Xeon).", "melt and quench of the insulator on the channel with PET-MAD, 10 runs (219 atoms): 588 to 718 s each on 16 vCPUs (Intel Xeon).", "r²SCAN relaxation of the stack in our DFT code, 10 runs (219 atoms): 97 to 202 s each on 16 vCPUs (AMD EPYC, Intel Xeon)."]}